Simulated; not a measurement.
{"formula": "Mg4Pd5Cu", "space_group": "P4/mmm", "property": "plasma frequency and Fermi velocity", "method": {"name": "r²SCAN", "program": "The DFT code and BoltzTraP2 26.3.1", "known_error": "In our tests on 28 metals, its plasma frequencies missed the measured ones by 13% in the median and were mostly too high, most of all in the magnets Fe and FeSn, at 1.7 and 2.6 times the measured."}, "notes": ["BoltzTraP2 interpolated the bands from 5865 irreducible k-points. The sums over the Fermi surface are at 300 K, without spin–orbit coupling. The plasma frequency is Drude's, unscreened. All electrons are taken to have one mean free path λ, which isn't calculated. Correlations that make electrons heavier are left out."], "structure": {"cell": {"a": 3.161, "c": 15.132}, "sites": [["Mg", "2g", 0, 0, 0.1029], ["Mg", "2g", 0, 0, 0.3098], ["Pd", "1c", 0.5, 0.5, 0], ["Pd", "2h", 0.5, 0.5, 0.2049], ["Pd", "2h", 0.5, 0.5, 0.4082], ["Cu", "1b", 0, 0, 0.5]], "relaxed_in": "r²SCAN", "starting_structure": "a calculated one from the Alexandria database"}, "values": {"plasma_frequency_eV": 5.58, "rms_fermi_velocity_1e5_m_per_s": 7.87, "resistivity_times_mean_free_path_1e-16_ohm_m2": 13.3, "lowest_plasma_frequency_eV": 4.41, "highest_plasma_frequency_eV": 6.07, "resistivity_times_mean_free_path_along_best_axis_1e-16_ohm_m2": 10.9, "resistivity_times_mean_free_path_along_worst_axis_1e-16_ohm_m2": 24.0}, "ground_state": {"method": "r²SCAN", "program": "dft", "energy_above_hull_meV_per_atom": 8, "magnetic_order": "none"}, "notes_on_the_results": {"notes": ["The plasma frequency is 6.07 eV in the ab plane and 4.41 along c, with a root mean square of 5.58. On their own k-mesh, these sums have 0.29 states per eV and atom at the Fermi level.", "The resistivity times λ is 10.9 × 10⁻¹⁶ Ω m² in the ab plane and 24.0 along c, with a harmonic mean of 13.3."]}, "run_times": {"this_property": ["r²SCAN single point with band energies (10 atoms, 324 k-points, bands at 63 k-points): 23 s on 4 vCPUs (AMD EPYC).", "r²SCAN single point with band energies, 17 runs (10 atoms, 324 k-points): from 11 s (bands at 144 k-points) to 26 s (bands at 977 k-points) on 16 vCPUs (AMD EPYC), summing to 5.2 min.", "BoltzTraP2, band interpolation and Boltzmann transport, 5 runs (10 atoms, 10 bands): from 12 s (63 irreducible k-points) to 41 s (2,240 irreducible k-points) on 4 vCPUs (Intel Xeon), summing to 1.7 min.", "BoltzTraP2, band interpolation and Boltzmann transport (10 atoms, 10 bands, 5,865 irreducible k-points): 3.5 min on 32 vCPUs (AMD EPYC).", "Together these used 3.4 vCPU-hours."]}}